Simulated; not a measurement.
{"formula": "RuSi", "space_group": "P2_13", "property": "point defect", "of": {"defect": "C on Si's site"}, "method": {"name": "r²SCAN supercell at one k-point, searched from several starting structures in PBEsol, corrected for its size, and set against HSE06's band edges, with the energies of the states that are stable or nearly so from a larger supercell of 160 atoms", "program": "VASP 6.6.1, with our DFT code for the band edges and the permittivity, and pydefect 0.10.1 for the correction", "known_error": "This sort of defect wasn't checked systematically, but donors' levels deeper than 0.1 eV were 0.4 eV from measured ones on average, and anion vacancies' 0.6 eV; formation energies were 0.5 eV off for Schottky and Frenkel pairs, nearly all in halides, and a like calculation of neutral oxygen vacancies was 0.8 eV off; those tests had no larger supercell."}, "notes": ["Charges from +2 to −2 were calculated, in a supercell of 72 atoms whose images lie 10.5 Å apart. There, at one mean-value k-point, away from Γ, VASP relaxed 16 defect structures with PBEsol, and then, with r²SCAN, the best at each charge that the defect held. A relaxation stops, often at its first step in the second functional, once it is predicted to gain under 4 meV more in the first or 8 meV in the second, and that gain is counted. One that runs out of steps may have up to 50 meV left. The size correction (after Kumagai and Oba) uses a static permittivity of 46, from our DFT code's perturbation theory with r²SCAN. That functional gives this crystal a direct gap of only 0.40 eV, so the permittivity is a rough one, from a coarse k-mesh that avoids the points of high symmetry.", "An electron that might trap itself beside it wasn't sought. Only the nearest neighbours are listed, so longer bonds may be left out.", "The remaining notes are on the crystal's structure and ground state.", "In an intermetallic compound, boride, carbide or silicide of a transition metal, the gap in r²SCAN can be too wide as well as too narrow."], "values": {"host_band_gap_eV": 0.74, "stable_charges": [0], "transition_levels": [], "formation_energy_with_fermi_level_at_valence_band_top_eV": {"0": 2.53}, "formation_energy_with_fermi_level_in_mid_gap_eV": 2.53, "growth_for_these_energies": {"favours_the_defect": "most", "chemical_potentials_from_elements_at_0_K_eV": {"C": 0.0, "Si": -1.32}, "in_equilibrium_with": ["elemental C", "elemental Ru"]}}, "structure": {"cell": {"a": 4.705}, "sites": [["Ru", "4a", 0.1207, 0.1207, 0.1207], ["Si", "4a", 0.4125, 0.4125, 0.4125]], "relaxed_in": "r²SCAN", "starting_structure": "a calculated one from the Materials Project"}, "ground_state": {"method": "r²SCAN", "program": "our DFT code", "energy_above_hull_meV_per_atom": 0, "magnetic_order": "none"}, "notes_on_the_results": {"notes": ["Aligned by the mean electrostatic potential, HSE06's valence-band top lies 0.29 eV below r²SCAN's, and its conduction-band bottom 0.16 eV above r²SCAN's, whose gap is 0.29 eV with the supercell's settings. Unless it is said below, a deep level stays put while those edges move, so its depth changes by that edge's shift.", "With r²SCAN, VASP also relaxed the states that are stable or nearly so in a larger supercell, of 160 atoms whose images lie 14.1 Å apart, and corrected them likewise. That changed their energies by +0.02 eV at 0. The results include those changes, while the structures and any other state's energy are the first cell's. Counting from the valence-band top, the first cell alone gave no level in the gap.", "The defect is neutral at every Fermi level, with no level in the gap.", "At a charge of 0, it has 7 Ru at 2.10 to 2.85 Å, where Si had 7 Ru at 2.38 to 2.70 Å, and lies 0.3 Å off the site."]}, "run_times": {"this_property": ["Our DFT code, r²SCAN single point (8 atoms, 5×5×5 k-mesh): 2 s on 4 vCPUs (AMD EPYC).", "Our DFT code, HSE06 single point with band energies, 3 runs (8 atoms, 128 k-points): from 31 s (bands at 3 k-points) to 77 s (bands at 10 k-points) on 16 vCPUs (AMD EPYC), summing to 3.0 min.", "Our DFT code, r²SCAN single point with band energies (8 atoms, 250 k-points, bands at 4 k-points): 3 s on 4 vCPUs (AMD EPYC).", "Our DFT code, r²SCAN DFPT permittivity and Born charges with their ground state (8 atoms, 5×5×5 k-mesh): 69 s on 4 vCPUs (AMD EPYC).", "Our DFT code, r²SCAN DFPT Γ-point phonons with their ground state (8 atoms, 5×5×5 k-mesh): 4.8 min on 4 vCPUs (AMD EPYC).", "pydefect, finite-size charge corrections, 15 runs: 2 to 3 s each on 4 vCPUs (AMD EPYC), summing to 37 s.", "Its runs, timed or not, include those on the perfect crystal, and any on an element, but not those behind its hull of competing phases."]}}